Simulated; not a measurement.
{"material": "ErSi on InGaAs₂(110)", "family": "semiconductors under one contact", "design": {"semiconductor": "InGaAs2", "face": "(110)", "contact": "ErSi"}, "name": "ErSi on InGaAs₂(110)", "semiconductor": "InGaAs2", "semiconductor_face": "(110)", "contact": "ErSi", "contact_structure": "CrB type", "contact_space_group": "Cmcm", "spin": "none, so any magnetic order is left out", "terminating_element": null, "segregated_element": null, "method": "Periodic cells of alternating semiconductor and contact, each with two interfaces and its own orientation of the contact, which takes the strain. The learned potential PET-MAD chose each cell's endings and arrangement. Our DFT code then relaxed all but the semiconductor's middle in r²SCAN (PAW, 480 eV). A barrier joins r²SCAN's Fermi level to the bulk's HSE06 band edges through the electrostatic potential in that middle, with spin–orbit coupling in the valence edge. It and the interface energy are means of the cell's two interfaces. The interface energy is against the bulk semiconductor and the strained contact, whose strain energy is the learned potential's, at the chemical potentials given, which are in the middle of any range that is left free, and against the pure element for any added atoms. That with no reservoir has each cell at the potentials that favour it least, of those that the two crystals allow with the difference between the two mixed elements held as given. A relaxation has settled once its forces are under 0.12 eV/Å and the next step promises under 0.03 eV, or once they are under 0.35 eV/Å and two steps have gained under 0.03 eV.", "check_against_measurements": {"summary": "The calculated electron barriers were compared with 84 published values, for cleanly laid metals and a few silicides on 16 semiconductors, and their difference between two semiconductors under one contact was 0.42 eV off (root mean square), or 0.38 eV without two partly finished cases. Diamond, SiC, GaN and ZnO were then set aside, as their barriers had been 0.6 to 1.2 eV off in separate checks of changing the contact, and on the other eleven it was 0.30 eV off, against 0.58 eV for predicting none, with barriers that were 0.16 eV too low on average, and nearly 0.4 eV on ZnS, ZnTe and CdTe. The difference between two contacts on one III–V crystal was worse than predicting none, and so was that between two nitrides or other such compounds on Si or Ge. On Ge, counting a later comparison, six of the seven contacts that were calculated under 0.35 eV measure 0.49 to 0.60. The ordered alloys, InAs, GaSb, AlSb, AlP, BP, BAs, BeTe, CdSe, the polar faces of CdS, compound contacts on any of these but Si and Ge, hole barriers, interface energies and the effect of changing the face are unchecked.", "properties": {"electron barrier": {"bar": "missed, with an error in a change of 0.42 eV, against a bar of 0.40 and 1.50 for predicting no change, once two partly finished cases are counted", "least_change_taken_as_resolved": "0.45 eV"}}, "failed": {"a barrier's change between two contacts on one III–V crystal": "an error in a change of 0.22 eV, against a bar of 0.40 and 0.17 for predicting no change", "a barrier's change between two nitrides or other such compounds on Si or Ge": "an error in a change of 0.36 eV, against a bar of 0.40 and 0.26 for predicting no change"}}, "known_limit": "Where our DFT code holds a lanthanide's 4f shell in the core, it uses pslibrary's PAW files with an added f projector. That projector was set by agreement with VASP, so a repeat in VASP isn't wholly independent.", "notes": ["arsenic's chemical potential is against its layers as r²SCAN relaxed them, which lie much further apart than in grey arsenic", "the 4f electrons of Er are held in the core, as for a trivalent atom", "every interface is clean and at 0 K; the search lets the outer 3 to 4 Å of each crystal mix, which for a reactive metal can take up most or all of the contact, as that may be only 11 Å thick", "the search is short and can miss the lowest arrangement, and the barriers have no image lowering or band bending", "the k-mesh is shifted to leave out the zone's centre, so states at a band's very edge aren't sampled; a negative barrier means that the Fermi level lies in the band, and its size is rough", "VASP supplied the band edges' small steps from the k-mesh to the true extrema, and the spin–orbit shift", "the learned potential was given Y in place of Er", "the two mixed elements' chemical potentials differ as the energies of formation of InAs and GaAs do, or as nearly as the contact allows", "InGaAs₂ is an ordered crystal, which stands for the alloy with equal parts"], "caution": "Some of these results are doubtful; see the notes after them.", "electron_barrier_eV": -0.29, "hole_barrier_eV": 0.8, "hse06_band_gap_eV": 0.52, "interface_energy_J_per_m2": -0.59, "interface_energy_with_no_reservoir_J_per_m2": 0.49, "values_are": "means over the cells", "cells_without_a_result": 0, "barrier_standard_error_eV": 0.15, "barrier_standard_error_is": "from the difference between a cell's two interfaces", "chemical_potentials_against_the_elements_eV": {"In": -0.36, "Ga": -0.49, "As": -0.36, "Er": -0.9, "Si": -0.9}, "cells": [{"contact_face": "(010)", "contact_strains_percent": [4.0, -1.6], "area_angstrom2": 98.4, "formula": "As47Er38Ga23In22Si24", "electron_barrier_eV": -0.29, "hole_barrier_eV": 0.8, "interface_energy_J_per_m2": -0.59, "rough_electron_barriers_at_the_semiconductors_upper_and_lower_faces_from_the_field_in_its_middle_eV": [-0.13, -0.44], "depth_of_the_deepest_atom_whose_bonding_differs_from_the_bulks_angstrom": 4.3, "k_mesh": [4, 2, 1], "largest_force_eV_per_angstrom": 0.045, "relaxation_settled": true, "thickest_mixed_layer_angstrom": 2.7, "contact_atoms": 62, "contact_atoms_over_3.6_angstrom_from_the_semiconductors": 37, "structure_from_the_learned_potential": {"lattice_angstrom": [[8.308, 0.0, 0.0], [0.0, 11.84, 0.0], [0.042, -4.215, 38.078]], "species": ["Si", "Si", "Si", "Si", "Si", "Si", "Er", "Er", "Er", "Er", "Er", "Er", "Er", "Er", "Er", "Er", "Er", "Er", "As", "As", "As", "As", "Ga", "Ga", "As", "Ga", "As", "In", "In", "As", "As", "In", "In", "Ga", "Ga", "Ga", "Ga", "As", "As", "As", "As", "As", "In", "As", "In", "As", "In", "As", "In", "Ga", "As", "Ga", "As", "Ga", "As", "Ga", "As", "As", "In", "As", "In", "As", "In", "As", "In", "Ga", "As", "Ga", "As", "Ga", "As", "Ga", "As", "As", "In", "As", "In", "As", "In", "As", "In", "Ga", "As", "Ga", "As", "Ga", "As", "Ga", "As", "As", "As", "As", "In", "As", "In", "In", "In", "Ga", "Ga", "In", "Ga", "Er", "Er", "As", "Ga", "As", "In", "As", "Er", "As", "As", "As", "As", "Er", "Er", "Er", "Er", "Er", "Er", "Er", "Er", "Er", "Er", "Er", "Si", "Si", "Si", "Si", "Si", "Si", "Si", "Si", "Si", "Si", "Si", "Si", "Er", "Er", "Er", "Er", "Er", "Er", "Er", "Er", "Er", "Er", "Er", "Er", "Si", "Si", "Si", "Si", "Si", "Si"], "cartesian_positions_angstrom": [[8.32, 10.623, -15.402], [4.166, 10.612, -15.392], [8.32, 6.656, -15.336], [4.165, 6.658, -15.328], [4.166, 2.747, -15.329], [8.321, 2.741, -15.332], [2.096, 0.764, -14.77], [2.085, 8.649, -14.764], [6.248, 8.65, -14.765], [6.239, 0.765, -14.775], [2.09, 4.7, -14.587], [6.243, 4.701, -14.592], [8.317, 6.708, -12.293], [4.16, 6.691, -12.251], [-0.0, 2.674, -12.316], [4.161, 10.553, -12.319], [8.32, 10.622, -12.177], [4.176, 2.754, -12.095], [2.12, 0.687, -11.987], [6.209, 0.666, -11.999], [2.086, 8.568, -11.944], [6.236, 8.566, -11.947], [6.283, 4.663, -11.103], [2.037, 4.647, -11.12], [4.149, 5.27, -9.828], [4.078, 0.85, -9.983], [8.315, 5.52, -9.777], [1.423, 2.361, -9.656], [6.723, 2.319, -9.699], [8.322, 10.625, -9.279], [4.158, 10.391, -9.143], [1.961, 8.923, -9.274], [6.366, 8.935, -9.283], [4.154, 5.854, -7.348], [-0.004, 5.938, -7.269], [8.322, 11.84, -7.178], [4.172, 11.86, -7.158], [6.254, 1.372, -7.292], [2.096, 7.244, -7.29], [2.08, 1.384, -7.304], [6.211, 7.254, -7.298], [0.0, 10.478, -5.193], [6.231, 8.88, -5.193], [0.0, 4.557, -5.193], [6.231, 2.96, -5.193], [4.154, 10.478, -5.193], [2.077, 8.88, -5.193], [4.154, 4.557, -5.193], [2.077, 2.96, -5.193], [0.0, 0.0, -3.116], [6.231, 7.283, -3.116], [0.0, 5.92, -3.116], [6.231, 1.363, -3.116], [4.154, 0.0, -3.116], [2.077, 7.283, -3.116], [4.154, 5.92, -3.116], [2.077, 1.363, -3.116], [0.0, 10.478, -1.038], [6.231, 8.88, -1.038], [0.0, 4.557, -1.038], [6.231, 2.96, -1.038], [4.154, 10.478, -1.038], [2.077, 8.88, -1.038], [4.154, 4.557, -1.038], [2.077, 2.96, -1.038], [0.0, 0.0, 1.038], [6.231, 7.283, 1.038], [0.0, 5.92, 1.038], [6.231, 1.363, 1.038], [4.154, 0.0, 1.038], [2.077, 7.283, 1.038], [4.154, 5.92, 1.038], [2.077, 1.363, 1.038], [0.0, 10.478, 3.116], [6.231, 8.88, 3.116], [0.0, 4.557, 3.116], [6.231, 2.96, 3.116], [4.154, 10.478, 3.116], [2.077, 8.88, 3.116], [4.154, 4.557, 3.116], [2.077, 2.96, 3.116], [0.0, 0.0, 5.193], [6.231, 7.283, 5.193], [0.0, 5.92, 5.193], [6.231, 1.363, 5.193], [4.154, 0.0, 5.193], [2.077, 7.283, 5.193], [4.154, 5.92, 5.193], [2.077, 1.363, 5.193], [8.265, 10.431, 7.239], [3.993, 10.682, 7.287], [4.199, 4.646, 7.3], [6.164, 8.896, 7.258], [0.092, 4.632, 7.391], [2.016, 8.826, 7.265], [6.322, 2.887, 7.34], [2.153, 2.781, 7.388], [2.976, 0.712, 9.208], [6.798, 5.32, 9.566], [0.286, 11.759, 9.554], [1.669, 5.277, 9.56], [4.218, 3.367, 9.744], [4.132, 9.631, 9.79], [6.322, 7.816, 9.718], [6.341, 1.411, 9.637], [2.003, 7.774, 9.744], [4.207, 6.436, 11.057], [8.392, 2.434, 12.324], [2.18, 0.489, 12.281], [8.376, 10.405, 12.276], [8.345, 6.342, 12.299], [4.18, 2.526, 12.453], [4.218, 10.288, 12.455], [6.28, 0.513, 12.45], [6.371, 4.359, 12.566], [2.054, 4.403, 12.612], [6.416, 8.421, 12.591], [2.001, 8.398, 12.622], [4.215, 6.423, 15.048], [8.372, 2.441, 15.159], [8.375, 10.392, 15.143], [8.36, 6.402, 15.12], [4.207, 2.46, 15.196], [4.209, 10.366, 15.197], [2.139, 4.447, 15.761], [2.132, 8.38, 15.75], [6.28, 4.438, 15.764], [6.29, 8.389, 15.76], [6.288, 0.492, 15.831], [2.137, 0.49, 15.872], [6.29, 2.469, 17.399], [2.133, 2.468, 17.41], [6.279, 6.413, 17.332], [2.142, 6.413, 17.332], [6.295, 10.354, 17.396], [2.129, 10.356, 17.407], [4.212, 4.451, 18.089], [8.365, 4.447, 18.093], [4.212, 8.374, 18.086], [8.366, 8.376, 18.09], [4.216, 0.489, 18.149], [8.363, 0.49, 18.143], [6.287, 2.441, 20.422], [2.134, 2.44, 20.424], [6.285, 6.406, 20.362], [2.135, 6.407, 20.362], [6.287, 10.376, 20.42], [2.133, 10.376, 20.424], [4.209, 4.429, 21.102], [8.363, 4.431, 21.099], [4.209, 8.39, 21.092], [8.364, 8.388, 21.093], [4.209, 0.489, 21.196], [8.363, 0.49, 21.187]]}, "structure_relaxed_in_r2scan": {"lattice_angstrom": [[8.308, 0.0, 0.0], [0.0, 11.84, 0.0], [0.037, -4.201, 37.753]], "species": ["Si", "Si", "Si", "Si", "Si", "Si", "Er", "Er", "Er", "Er", "Er", "Er", "Er", "Er", "Er", "Er", "Er", "Er", "As", "As", "As", "As", "Ga", "Ga", "As", "Ga", "As", "In", "In", "As", "As", "In", "In", "Ga", "Ga", "Ga", "Ga", "As", "As", "As", "As", "As", "In", "As", "In", "As", "In", "As", "In", "Ga", "As", "Ga", "As", "Ga", "As", "Ga", "As", "As", "In", "As", "In", "As", "In", "As", "In", "Ga", "As", "Ga", "As", "Ga", "As", "Ga", "As", "As", "In", "As", "In", "As", "In", "As", "In", "Ga", "As", "Ga", "As", "Ga", "As", "Ga", "As", "As", "As", "As", "In", "As", "In", "In", "In", "Ga", "Ga", "In", "Ga", "Er", "Er", "As", "Ga", "As", "In", "As", "Er", "As", "As", "As", "As", "Er", "Er", "Er", "Er", "Er", "Er", "Er", "Er", "Er", "Er", "Er", "Si", "Si", "Si", "Si", "Si", "Si", "Si", "Si", "Si", "Si", "Si", "Si", "Er", "Er", "Er", "Er", "Er", "Er", "Er", "Er", "Er", "Er", "Er", "Er", "Si", "Si", "Si", "Si", "Si", "Si"], "cartesian_positions_angstrom": [[8.308, 10.627, -15.268], [4.155, 10.619, -15.261], [8.308, 6.677, -15.196], [4.155, 6.671, -15.182], [4.154, 2.738, -15.166], [8.309, 2.73, -15.201], [2.087, 0.772, -14.712], [2.075, 8.666, -14.688], [6.235, 8.667, -14.686], [6.222, 0.772, -14.712], [2.075, 4.691, -14.472], [6.234, 4.691, -14.475], [8.309, 6.76, -12.227], [4.153, 6.75, -12.179], [-0.001, 2.602, -12.27], [4.155, 10.565, -12.261], [8.308, 10.626, -12.138], [4.156, 2.689, -12.101], [2.102, 0.61, -11.977], [6.208, 0.61, -11.976], [2.078, 8.594, -11.904], [6.23, 8.593, -11.903], [6.272, 4.681, -11.411], [2.035, 4.68, -11.41], [4.152, 5.138, -9.897], [4.152, 0.882, -10.01], [8.308, 5.396, -9.828], [1.54, 2.448, -9.689], [6.766, 2.451, -9.688], [8.309, 10.662, -9.26], [4.155, 10.432, -9.12], [1.952, 8.977, -9.239], [6.358, 8.977, -9.239], [4.154, 5.826, -7.408], [-0.001, 5.925, -7.313], [8.309, 11.882, -7.173], [4.155, 11.902, -7.15], [6.244, 1.418, -7.292], [2.1, 7.235, -7.3], [2.067, 1.418, -7.292], [6.207, 7.235, -7.3], [0.0, 10.478, -5.193], [6.231, 8.88, -5.193], [0.0, 4.557, -5.193], [6.231, 2.96, -5.193], [4.154, 10.478, -5.193], [2.077, 8.88, -5.193], [4.154, 4.557, -5.193], [2.077, 2.96, -5.193], [0.0, 0.0, -3.116], [6.231, 7.283, -3.116], [0.0, 5.92, -3.116], [6.231, 1.363, -3.116], [4.154, 0.0, -3.116], [2.077, 7.283, -3.116], [4.154, 5.92, -3.116], [2.077, 1.363, -3.116], [0.0, 10.478, -1.038], [6.231, 8.88, -1.038], [0.0, 4.557, -1.038], [6.231, 2.96, -1.038], [4.154, 10.478, -1.038], [2.077, 8.88, -1.038], [4.154, 4.557, -1.038], [2.077, 2.96, -1.038], [0.0, 0.0, 1.038], [6.231, 7.283, 1.038], [0.0, 5.92, 1.038], [6.231, 1.363, 1.038], [4.154, 0.0, 1.038], [2.077, 7.283, 1.038], [4.154, 5.92, 1.038], [2.077, 1.363, 1.038], [0.0, 10.478, 3.116], [6.231, 8.88, 3.116], [0.0, 4.557, 3.116], [6.231, 2.96, 3.116], [4.154, 10.478, 3.116], [2.077, 8.88, 3.116], [4.154, 4.557, 3.116], [2.077, 2.96, 3.116], [0.0, 0.0, 5.193], [6.231, 7.283, 5.193], [0.0, 5.92, 5.193], [6.231, 1.363, 5.193], [4.154, 0.0, 5.193], [2.077, 7.283, 5.193], [4.154, 5.92, 5.193], [2.077, 1.363, 5.193], [8.293, 10.466, 7.267], [4.048, 10.665, 7.312], [4.235, 4.644, 7.3], [6.199, 8.89, 7.295], [0.133, 4.598, 7.334], [2.043, 8.85, 7.274], [6.365, 2.894, 7.371], [2.19, 2.787, 7.411], [3.108, 0.708, 9.257], [6.836, 5.34, 9.742], [0.33, 11.921, 9.546], [1.565, 5.272, 9.694], [4.228, 3.418, 9.771], [4.133, 9.592, 9.805], [6.278, 7.807, 9.766], [6.378, 1.525, 9.735], [2.045, 7.766, 9.756], [4.189, 6.363, 11.206], [8.371, 2.415, 12.332], [2.143, 0.485, 12.375], [8.344, 10.424, 12.254], [8.31, 6.344, 12.289], [4.129, 2.546, 12.45], [4.188, 10.286, 12.434], [6.249, 0.531, 12.473], [6.37, 4.321, 12.589], [1.996, 4.385, 12.627], [6.404, 8.445, 12.567], [1.952, 8.412, 12.574], [4.186, 6.432, 14.967], [8.34, 2.452, 15.131], [8.346, 10.39, 15.092], [8.333, 6.419, 15.07], [4.18, 2.453, 15.159], [4.183, 10.387, 15.155], [2.12, 4.439, 15.665], [2.106, 8.398, 15.632], [6.249, 4.44, 15.662], [6.264, 8.404, 15.618], [6.261, 0.505, 15.726], [2.11, 0.499, 15.735], [6.269, 2.479, 17.351], [2.108, 2.479, 17.35], [6.249, 6.419, 17.258], [2.127, 6.414, 17.262], [6.27, 10.365, 17.33], [2.103, 10.374, 17.333], [4.192, 4.468, 17.953], [8.341, 4.463, 17.944], [4.188, 8.378, 17.933], [8.342, 8.38, 17.932], [4.191, 0.5, 18.03], [8.339, 0.502, 18.017], [6.268, 2.457, 20.279], [2.114, 2.454, 20.281], [6.262, 6.43, 20.2], [2.118, 6.43, 20.201], [6.268, 10.392, 20.261], [2.115, 10.394, 20.264], [4.193, 4.444, 20.867], [8.344, 4.446, 20.867], [4.192, 8.42, 20.866], [8.345, 8.409, 20.853], [4.192, 0.509, 21.008], [8.346, 0.51, 20.997]]}}], "notes_on_the_results": {"notes": ["at electron barriers under 0.17 eV the Fermi level is inside r²SCAN's own conduction band, whose electrons may hold the barrier up", "in its cell the two crystals have mixed, so the interface isn't abrupt: the barrier there is that of the mixed layer found, and not of the contact's own crystal and face, and the interface energy includes the heat of that reaction, as far as this thin cell and short search let it go", "the search could add or remove atoms at the chemical potentials given, as if from a reservoir, and the interface energy includes what that gained; had the two crystals been their only source, with pure elements left over or the alloy's proportions shifted, the same cells would give 0.49 J/m², or less if those elements reacted in turn", "the calculated gap is 0.2 to 0.4 eV narrower than the measured one"]}, "run_times": ["structure search with the learned potential PET-MAD, 4 runs (143 to 164 atoms): 415 to 748 s each on 16 vCPUs (AMD EPYC, Intel Xeon).", "r²SCAN relaxation in our DFT code (154 atoms): 463 s on 16 vCPUs (Intel Xeon).", "r²SCAN single point in our DFT code (154 atoms): 1,954 s on 16 vCPUs (Intel Xeon)."]}